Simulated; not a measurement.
{"fragment": "N", "formula": "N", "covered_by": "NH*, 6 in the cell, or 5.8 a nm²", "face": "Ir(111)", "about": "Part of a network of reactions for the thermal atomic layer deposition of Ir on itself. The slab was cut from the crystal at rev-vdW-DF2's lattice (a = 3.859 Å), and is 11.1 Å thick, with its lowest 67% of atoms held. In rev-vdW-DF2's tests of this slab with Cl, CO and an adatom, a finer k-mesh than the energies' moved an energy of adsorption by up to 0.02 eV (1.0%), a wider cell (where the site was the same) by 0.05 eV (2.3%), and more held layers by 0.06 eV (2.9%), where the percentages are of those energies' mean size.", "method": "Plane-wave PAW DFT in our DFT code. rev-vdW-DF2 made the structures and vibrations, from starts that learned potentials proposed, and r²SCAN+rVV10, optB88-vdW and RPBE are single points on those structures. optB88-vdW is close kin to rev-vdW-DF2, so their agreement shows little. RPBE has no dispersion, so it binds large fragments too weakly, to the slab and to each other. A star marks what is adsorbed. Energies are electronic, with no zero-point energy unless they say so. PET-MAD ran with D3 dispersion. The slab is Ir96, with its lowest 64 atoms held, in a cell of 1.03 nm² by 27.5 Å, with a dipole correction. Its k-mesh is 2×2 shifted for structures and 3×3 shifted for energies, which are extrapolated from a Gaussian smearing of 0.2 eV. Each energy had a search for lower electronic states. rev-vdW-DF2's also tested for a magnet, and the other methods have spin only where it found one. In a bond or a structure the slab's atoms are marked (s) and the layer's (l), and z is from the slab's highest atom under the layer alone. Atoms count as bonded within 1.22 times the sum of their covalent radii plus 0.1 Å, and hollows of different stacking aren't told apart. Wavenumbers are with the slab held still, so by the reduced mass the stretch of a bond to one of its atoms is too low, by up to about half where that atom is much the lighter. The layer is held still too, so the stretch of a heavy atom's bond to one of its light atoms can be several times too low. The layer's copies are spectators, and whatever the equation names is added to them. Every structure has that same count, which stay whole on the slab but are arranged anew, and its energy is taken against the layer alone, as its own search arranged it, which needn't be the lowest way. What is added can squeeze the spectators into the rest of a small cell, which can cost more than on a wide face at this coverage. Only a metal atom that is added, bare or in a complex, may bond to spectators, and not if one of its ligands is their like. Any other bond to one counts as another species, and so as another step. Whether such a layer would form, or last at a process's temperature, isn't tested here.", "the_layer_alone_in_rev-vdW-DF2": {"copies_by_their_bonds": {"N to 3 Ir": 6}}, "known_errors": ["Against 9 binding energies of H, O and small molecules on Ru, Rh and Ir, derived from measurements, the mean absolute error was 0.33 eV (29% of the mean size) in rev-vdW-DF2, 0.49 (43%) in r²SCAN+rVV10, 0.33 (29%) in optB88-vdW and 0.29 (25%) in RPBE. In rev-vdW-DF2, all of them were too strong. RPBE's error is mostly that of NH₃ and two alkanes, which it binds too weakly or not at all. In rev-vdW-DF2, 7 differences between them of over 0.2 eV (0.61 on average) were 25% off, and 100% had the right sign. So rev-vdW-DF2 missed our pass mark (0.2 eV and 25%, with differences under 50% off and 85% right in sign). Trends between faces are barely tested. No measured case had a halogen, a precursor or a large ligand, or was on Mo or a compound.", "That check is of clean faces. Among spectators only two values were checked, water's binding among O on Ru and CO's barrier to burning among O on Rh (with 0.44 of a layer, against the measured 0.5), and the mean absolute error was 0.18 eV (20% of the mean size) in rev-vdW-DF2, 0.33 (37%) in r²SCAN+rVV10, 0.18 (21%) in optB88-vdW and 0.27 (30%) in RPBE. These are too few for a pass.", "A lower arrangement may exist. A fragment that is no step's reactant has seldom had such a start.", "Of 161 random states and tops on covered faces, a search twice as long from another seed found one lower by over 0.1 eV for 29 (18%), by 1.12 eV at most, and only a higher one for 25. It found one for 1 of the 2 that had none.", "In 14 random cases with no spin in the narrower cells, VASP's r²SCAN+rVV10 gave the saddles' heights over their two ends within 0.008 eV of this program's on average (1.0% of their mean size), and 0.04 eV at worst."], "search": "The learned potential PET-MAD relaxed 56 starts, and then 32 changes to the lowest. Another learned potential relaxed the lowest again. DFT relaxed 4 of the proposed structures.", "reaction": "NH3(g) → N* + 1.5 H2(g)", "its_energy_eV": {"covered": {"rev-vdW-DF2": 1.17, "r²SCAN+rVV10": 1.22, "optB88-vdW": 1.19, "RPBE": 1.59, "range": "0.42 eV, 32% of their mean size (0.05 eV without RPBE)", "signs": "agree"}, "clean": {"rev-vdW-DF2": 0.49, "r²SCAN+rVV10": 0.52, "optB88-vdW": 0.51, "RPBE": 0.91}}, "rise_from_the_clean_face_eV": {"rev-vdW-DF2": 0.68, "r²SCAN+rVV10": 0.7, "optB88-vdW": 0.67, "RPBE": 0.69, "range": "0.03 eV, 4% of their mean size (0.03 eV without RPBE)", "signs": "agree"}, "in_rev-vdW-DF2": {"bonded": "N to 3 Ir", "bonded_on_the_clean_face": "N to 3 Ir", "bonds_to_the_slab_Å": {"N1–Ir(s)": [1.95, 1.95, 2.02]}, "bader_charge_e": -0.75, "work_function_eV": {"the_layer_alone": 3.56, "with_it": 3.61}, "wavenumbers_cm-1": "424 455 558", "to_the_nearest_spectators_Å": ["N1–N(l) 3.22", "N1–N(l) 4.11", "N1–N(l) 4.11"], "structure_Å": "N1 0.00 0.00 1.05; Ir(s) 1.29 -0.84 -0.16; Ir(s) -0.09 1.53 -0.15; Ir(s) -1.43 -0.83 -0.12; N(l) -2.82 -1.54 1.16; N(l) 2.68 3.11 1.14; N(l) -2.76 3.04 1.15"}, "run_times": ["a search for a fragment's layers with the learned potential PET-MAD (136 atoms): 1,955 s on 16 vCPUs (AMD EPYC).", "anneals by molecular dynamics, and relaxations with a learned potential, and not DFT (108 atoms): 122 s on one shared H100.", "relaxations with a learned potential, and not DFT, 2 runs (108 to 109 atoms): 1 s each on one shared H100.", "rev-vdW-DF2 relaxation of a slab in our DFT code, 9 runs (108 to 109 atoms): 77 to 240 s each on 16 vCPUs (AMD EPYC, Intel Xeon).", "rev-vdW-DF2 single point on a slab in our DFT code, with a search for lower electronic states, 3 runs (108 to 109 atoms): 45 to 1,718 s each on 16 vCPUs (AMD EPYC, Intel Xeon).", "a search for a fragment's poses with the learned potential PET-MAD (97 atoms): 43 s on 16 vCPUs (AMD EPYC).", "a search for a fragment's poses among spectators with the learned potential PET-MAD (109 atoms): 156 s on 16 vCPUs (Intel Xeon).", "r²SCAN+rVV10 single point on a slab in our DFT code, with a search for lower electronic states, 2 runs (108 to 109 atoms): 196 to 349 s each on 16 vCPUs (AMD EPYC).", "optB88-vdW single point on a slab in our DFT code, with a search for lower electronic states, 2 runs (108 to 109 atoms): 63 to 107 s each on 16 vCPUs (AMD EPYC).", "RPBE single point on a slab in our DFT code, with a search for lower electronic states, 2 runs (108 to 109 atoms): 55 to 107 s each on 16 vCPUs (AMD EPYC, Intel Xeon).", "rev-vdW-DF2 force constants of an adsorbate by finite differences in our DFT code (109 atoms): 185 s on 16 vCPUs (AMD EPYC)."]}